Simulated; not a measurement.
{"formula": "Ag2ZnSnS4", "space_group": "I-42m", "property": "Raman spectrum", "method": {"name": "harmonic modes at Γ, from force constants, Born charges and Raman tensors by perturbation theory in r²SCAN, with Placzek's formula for a powder's areas at 532 nm and 300 K, off resonance", "program": "The DFT code, with our own scripts for the modes, their symmetries and their areas", "known_error": "In our tests on 40 insulators, half of 110 measured Raman lines were met within 1.4%, and nine in ten within 7%."}, "notes": ["Strongest means of largest area. Widths aren't calculated, and a narrow line may stand taller.", "Only a few kinds of bond are examined in naming a mode's motion, so it may also stretch others.", "The values leave out spin–orbit coupling.", "The remaining notes are on the crystal's structure and ground state.", "A real form can lie above another if it is made at high pressure or temperature. DFT can also misrank two forms, as r²SCAN puts rutile above anatase, and hcp Co above bcc.", "r²SCAN puts Cu's and Ag's filled d levels too high, so such a compound's gap is typically 0.6 to 1.1 eV too narrow, and can close."], "caution": "Some of these results are doubtful; see the notes after them.", "values": {"lines_allowed_by_symmetry": 14, "strongest_line_cm-1": null, "strongest_line_percent_of_area": null, "strongest_line_efficiency_1e-9_per_cm_per_sr": null, "total_efficiency_1e-9_per_cm_per_sr": null, "lines": [{"frequency_cm-1": 44, "symmetry": "E", "area_percent_of_strongest": null, "kinetic_energy_and_motion": "Ag 50%, Sn 20%, Zn 19%"}, {"frequency_cm-1": 55, "symmetry": "E", "area_percent_of_strongest": null, "kinetic_energy_and_motion": "Ag 88%"}, {"frequency_cm-1": 55, "symmetry": "B1", "area_percent_of_strongest": null, "kinetic_energy_and_motion": "Ag 90%"}, {"frequency_cm-1": 88, "symmetry": "B2", "area_percent_of_strongest": null, "kinetic_energy_and_motion": "Zn 45%, Sn 40%"}, {"frequency_cm-1": 137, "symmetry": "B2", "area_percent_of_strongest": null, "kinetic_energy_and_motion": "Ag 58%, Zn 17%"}, {"frequency_cm-1": 148, "symmetry": "E", "area_percent_of_strongest": null, "kinetic_energy_and_motion": "Zn 52%, Sn 26%"}, {"frequency_cm-1": 187, "symmetry": "E", "area_percent_of_strongest": null, "kinetic_energy_and_motion": "S 84%"}, {"frequency_cm-1": 267, "symmetry": "E", "area_percent_of_strongest": null, "kinetic_energy_and_motion": "S 84%; stretches Zn–S"}, {"frequency_cm-1": 271, "symmetry": "B1", "area_percent_of_strongest": null, "kinetic_energy_and_motion": "S 90%"}, {"frequency_cm-1": 286, "symmetry": "B2", "area_percent_of_strongest": null, "kinetic_energy_and_motion": "S 70%, Zn 26%; stretches Zn–S"}, {"frequency_cm-1": 290, "symmetry": "A1", "area_percent_of_strongest": null, "kinetic_energy_and_motion": "S 100%; stretches Zn–S"}, {"frequency_cm-1": 321, "symmetry": "E", "area_percent_of_strongest": null, "kinetic_energy_and_motion": "S 80%, Sn 20%; stretches Sn–S"}, {"frequency_cm-1": 323, "symmetry": "A1", "area_percent_of_strongest": null, "kinetic_energy_and_motion": "S 100%; stretches Sn–S"}, {"frequency_cm-1": 338, "symmetry": "B2", "area_percent_of_strongest": null, "kinetic_energy_and_motion": "S 80%, Sn 20%; stretches Sn–S"}], "optical_modes_by_where_symmetry_allows_them": {"Raman": "2A1 + 2B1", "Raman and infrared": "4B2 + 6E", "neither Raman nor infrared": "A2"}, "mean_electronic_permittivity": 6.9}, "structure": {"cell": {"a": 5.482, "c": 12.202}, "sites": [["Ag", "4d", 0, 0.5, 0.25], ["Zn", "2a", 0, 0, 0], ["Sn", "2b", 0, 0, 0.5], ["S", "8i", 0.2442, 0.2442, 0.1145]], "relaxed_in": "r²SCAN", "starting_structure": "a calculated one from the Materials Project"}, "ground_state": {"method": "r²SCAN", "program": "dft", "energy_above_hull_meV_per_atom": 20, "magnetic_order": "none"}, "notes_on_the_results": {"notes": ["In r²SCAN the least direct gap is only 0.67 eV, under our limit of 0.7 eV, below which a response of third order depends strongly on the gap, and may not be converged. So the lines' areas are unsettled, and nothing that rests on them counts as a value.", "Its lines under 50 cm⁻¹ aren't counted among the strongest, in the shares or in the efficiencies. They lie close to the laser's own line, and their areas go nearly as the inverse square of an unsure frequency. As calculated, and in percent of the strongest line above 50 cm⁻¹, the area is 11 at 44 cm⁻¹.", "By the unsettled areas, the line of largest area above 50 cm⁻¹, at 323 cm⁻¹ and of symmetry A1, has an efficiency of 18109 × 10⁻⁹ per cm and steradian, and 69% of the area of all the transverse lines above 50 cm⁻¹. Together, they have 26111 × 10⁻⁹ per cm and steradian.", "In the vibration at 323 cm⁻¹, with the largest move of an atom taken as 0.1 Å, the first-order changes of length include +0.03 Å for Zn–S (2.35 Å long), −0.10 Å for Sn–S (2.43 Å long) and +0.04 Å for Ag–S (2.55 Å long).", "With a least direct gap of only 0.67 eV in r²SCAN, the Raman strengths are rough, and in our test a gap of 1.2 eV gave ZnO the wrong strongest line. They grow fast as a gap narrows, so any error in the gap shows in them, and a laser of 2.33 eV that is near the real gap, or above it, gives other strengths, by resonance.", "Polar modes are given at their transverse frequencies, with only the Raman area that is scattered within about 15 cm⁻¹ of those. Their longitudinal and oblique waves scatter at other frequencies, up to 354 cm⁻¹, and are left out of the lines, the total and the shares.", "A separate calculation of its harmonic spectrum, by frozen waves, found no imaginary mode at its own wavevectors.", "The remaining notes are on the crystal's structure and ground state.", "The crystal lies 20 meV per atom above another structure of this formula, one from Alexandria in space group I-4."]}, "run_times": {"this_property": ["r²SCAN DFPT Γ-point phonons, permittivity and Born charges with their ground state (8 atoms, 200 k-points, 600-point k-mesh for the density and further k-points of its own for the field's response): 5.3 min on 4 vCPUs (Intel Xeon 6975P-C).", "r²SCAN DFPT Raman tensors and χ⁽²⁾ with their ground state (8 atoms, 5×5×5 k-mesh, 11×11×11 k-mesh for the density and further k-points of its own for the field's response): 7.9 min on 16 vCPUs (AMD EPYC).", "Together these used 2.5 vCPU-hours."]}}